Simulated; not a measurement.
{"formula": "CaBi2O4", "space_group": "C2/c", "property": "point defect", "of": {"defect": "interstitial H"}, "method": {"name": "r²SCAN supercell at one k-point, searched from several starting structures in PBEsol, corrected for its size, and set against HSE06's band edges", "program": "VASP 6.6.1, with our DFT code for the band edges and the permittivity, and pydefect 0.10.1 for the correction", "known_error": "Hydrogen's levels were 0.07 eV from measured ones on average in eight semiconductors, though in wide gaps it came out deep where a shallow state is also seen; formation energies were 0.5 eV off for Schottky and Frenkel pairs, nearly all in halides, and a like calculation of neutral oxygen vacancies was 0.8 eV off."}, "notes": ["Charges from +1 to −1 were calculated, in a supercell of 56 atoms whose images lie 10.2 Å apart. There, at one mean-value k-point, away from Γ, VASP relaxed eleven defect structures with PBEsol, and then, with r²SCAN, the best at each charge that the defect held. A relaxation stops, often at its first step in the second functional, once it is predicted to gain under 4 meV more in the first or 8 meV in the second, and that gain is counted. One that runs out of steps may have up to 50 meV left. The size correction (after Kumagai and Oba) uses a static permittivity of 8 to 23 by axis.", "Only its likeliest places were calculated, so a lower one may have been missed. Only the nearest neighbours are listed, so longer bonds may be left out. In such a compound of Bi, HSE06's gap may be too wide as well as too narrow, and the levels' depths err with it. The edges' error also passes into the formation energies of charged states, and of those with a shallow or localised carrier.", "The remaining notes are on the crystal's structure and ground state.", "With spin–orbit coupling a gap in r²SCAN is usually too narrow, so it needn't be nearer the real one than the gap without."], "caution": "The crystal's structure or ground state is in some doubt; see the notes after the results.", "structure": {"cell": {"a": 16.814, "b": 11.64, "c": 12.342, "beta": 125.02}, "sites": [["Ca", "8f", 0.0469, 0.1007, 0.4188], ["Ca", "8f", 0.2066, 0.2129, 0.3365], ["Bi", "8f", 0.0624, 0.4065, 0.4395], ["Bi", "8f", 0.0844, 0.26, 0.9888], ["Bi", "8f", 0.1472, 0.0976, 0.7683], ["Bi", "8f", 0.1911, 0.4618, 0.7844], ["O", "8f", 0.004, 0.1069, 0.9242], ["O", "8f", 0.0597, 0.3657, 0.6054], ["O", "8f", 0.0644, 0.2834, 0.1392], ["O", "8f", 0.1019, 0.062, 0.2844], ["O", "8f", 0.1452, 0.2722, 0.4532], ["O", "8f", 0.1873, 0.0826, 0.6356], ["O", "8f", 0.2002, 0.4899, 0.6216], ["O", "8f", 0.2239, 0.1844, 0.1595]], "relaxed_in": "r²SCAN", "starting_structure": "a calculated one from the Materials Project"}, "values": {"host_band_gap_eV": 3.67, "stable_charges": [1, -1], "transition_levels": [{"charges": "+1/-1", "above_valence_band_eV": 2.97, "below_conduction_band_eV": 0.7}], "formation_energy_with_fermi_level_at_valence_band_top_eV": {"+1": -1.82, "-1": 4.12}, "formation_energy_with_fermi_level_in_mid_gap_eV": 0.01, "growth_for_these_energies": {"favours_the_defect": "most", "chemical_potentials_from_elements_at_0_K_eV": {"H": -0.71}, "in_equilibrium_with": ["H₂ gas at 1000 K and 1 bar"]}}, "ground_state": {"method": "r²SCAN", "program": "our DFT code", "energy_above_hull_meV_per_atom": 0, "magnetic_order": "none"}, "notes_on_the_results": {"notes": ["Aligned by the mean electrostatic potential, HSE06's valence-band top lies 0.49 eV below r²SCAN's, and its conduction-band bottom 0.18 eV above r²SCAN's, whose gap is 2.99 eV with the supercell's settings. These values leave out spin–orbit coupling, which narrows the ground state's gap by 0.12 eV. Unless it is said below, a deep level stays put while those edges move, so its depth changes by that edge's shift.", "The level (+1/−1) takes more than one electron at once (negative U), and there the charge 0 lies 0.64 eV higher by a hydrogen-like estimate.", "At a charge of +1, it has 1 O at 1.04 Å. At a charge of −1, it has 3 Bi at 2.35 to 2.79 Å and 2 O at 2.74 to 2.77 Å.", "H₂ is taken as no richer than at 1000 K and 1 bar, and all else is at 0 K. Steam and hydrogen's other gaseous compounds are counted only as solids at 0 K, so in a crystal that hydrogen reduces easily the true formation energy is higher. With the Fermi level less than 1.82 eV above the valence-band top its energy is below zero, so it would form until it had pushed the Fermi level back.", "The remaining notes are on the crystal's structure and ground state.", "Learned potentials relaxed some other structures of this formula and put them higher, and DFT didn't calculate them, so one may still be lower.", "The ground state's band edges weren't searched for again with spin–orbit coupling, so its gap with that may be too wide.", "Without spin–orbit coupling, a wide gap in r²SCAN of an oxide of Bi is typically within about 10% of the measured edge of absorption."]}, "run_times": {"this_property": ["Our DFT code, r²SCAN single point (56 atoms, 12 k-points): 10 s on 16 vCPUs (AMD EPYC).", "Our DFT code, HSE06 single point with band energies (56 atoms, 9 k-points, bands at 1 k-point): 4.9 min on 32 vCPUs (AMD EPYC).", "Our DFT code, r²SCAN single point with band energies (56 atoms, 3×3×3 k-mesh, bands at 4 k-points): 23 s on 16 vCPUs (AMD EPYC).", "Our DFT code, r²SCAN DFPT Γ-point phonons, permittivity and Born charges with their ground state (56 atoms, 12 k-points, further k-points of its own for the field's response): 6.2 min on 16 vCPUs (AMD EPYC).", "pydefect, finite-size charge corrections, 11 runs: 2 to 3 s each on 4 vCPUs (AMD EPYC), summing to 24 s.", "Its runs, timed or not, include those on the perfect crystal, and any on an element, but not those behind its hull of competing phases."]}}